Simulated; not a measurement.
{"material": "amorphous Sc₂O₃ on SiGe₃", "family": "amorphous insulators on silicon, germanium and other cubic channels", "design": {"channel": "SiGe3", "host": "Sc", "guest": null, "share": 0.5, "nitrogen": 0}, "what": "one periodic stack of amorphous Sc₂O₃ and SiGe₃(001), with two interfaces", "formula": "Sc50Ge64O91Si24", "method": "A stack is periodic, with two abrupt interfaces on SiGe₃(001), and has no native oxide, interlayer, hydrogen or fixed charge. The insulator has just enough extra anions to take the electrons of the faces' cut bonds. The channel is an unstrained, ordered cell of eight atoms, and not a random alloy. The insulator was melted and quenched between the faces by the learned potential PET-MAD, with every mass set to 25 u, under restraints that keep the channel whole, its back bonds free of anions, the anions apart and the film unpolarised. Then r²SCAN relaxed it for up to about eight steps at one k-point, with the channel's inner planes held, and lined up the two sides by the potentials at their atoms. The insulator's edges are medians over 6 cells of the glass alone, which PET-MAD quenched and r²SCAN relaxed. They are from PBE0 with 1/ε∞ of exact exchange, in one snapshot of PET-MAD's zero-point and 300 K vibrations. The channel's edges are HSE06's at r²SCAN's lattice, with the valence edge raised as spin–orbit coupling raises r²SCAN's. The code is our DFT code, but for the channel's lattice and spin–orbit shift and the glass's ε∞, which are VASP's.", "check_against_measurements": {"summary": "This method failed its check, against internal photoemission from one group on 12 channels and photoemission from seven groups on silicon. Between channels, a change in the insulator's conduction edge over the channel's valence edge was 0.68 eV off (root mean square), where 0.5 was allowed and predicting no change gives 0.70. A change of insulator was 0.69 eV off for electrons, against 0.64, and 0.87 for holes, against 0.92. Without silica, both were about twice as far off as predicting no change. Against internal photoemission, the conduction edges of insulators other than silica lay 0.5 eV too low on silicon, on average, and 0.5 eV too high on germanium. Barriers for holes were 0.7 eV too high on average, and Al₂O₃'s and HfO₂'s on silicon 0.9 to 2.3 eV too high. Nine of the alloy channels weren't compared, SiGe among them. The channel's gap, which the barrier for electrons subtracts, is unchecked, as are the density, the permittivity and the bonds.", "properties": {}}, "caveats": ["The potential feels no long-range field, and it sets where the ions near the interface end up, and so the interface's dipole. Melting eight pairs again in r²SCAN moved their mean barriers by up to 0.7 eV, and the standard errors leave that out.", "A stack has a gap if r²SCAN gives it over 0.3 eV at its one k-point. The others are averaged in, and the mean is unsound if they are the majority.", "By our own rule, a cell is partly crystallised if its cations' strongest Bragg peak is over half a perfect crystal's. Glassy ones have 0.15 to 0.4 of it, and some lie between.", "The hybrid's gaps of these glasses can miss those of real films by about 2 eV either way. Silica's is 9.9 eV against a measured 8.9 (Afanas'ev and Stesmans, 2000)."], "this_stack": {"electron_barrier_ev": 2.414, "hole_barrier_ev": 2.546, "r2scan_gap_at_one_k_point_ev": 1.083}, "mean_of_all_stacks": {"electron_barrier_ev": 2.177, "hole_barrier_ev": 2.783, "percent_with_a_gap": 90.0}, "partly_crystallised": false, "strongest_bragg_peak_of_the_cations": 0.334, "mean_atom_of_the_channel_faces": {"bonds_to_insulator_anions": 2.0, "bonds_to_insulator_cations": 0.0, "bonds_along_the_face": 0.0, "share_with_under_four_bonds": 0.0}, "largest_force_left_ev_angstrom": 0.106, "quench_ps": 13.8, "structure_from_learned_potential": {"lattice_angstrom": [[11.229, 0.0, 0.0], [0.0, 11.229, 0.0], [0.0, 0.0, 31.411]], "sites_fractional": [["Ge", 0.9739, 0.9805, 0.4413], ["Ge", 0.2446, 0.2673, 0.4409], ["Ge", 0.0028, 0.5351, 0.4536], ["Ge", 0.2246, 0.7479, 0.4457], ["Ge", 0.5332, 0.012, 0.4544], ["Ge", 0.747, 0.2272, 0.4542], ["Ge", 0.4687, 0.4779, 0.4576], ["Ge", 0.7556, 0.7757, 0.4495], ["Ge", 0.3766, 0.1164, 0.4076], ["Ge", 0.3724, 0.6228, 0.4068], ["Ge", 0.8644, 0.1254, 0.3995], ["Ge", 0.8638, 0.6303, 0.4046], ["Si", 0.1134, 0.3939, 0.4017], ["Si", 0.1188, 0.8765, 0.3984], ["Si", 0.6249, 0.3743, 0.4117], ["Si", 0.6278, 0.8845, 0.4016], ["Si", 0.2503, 0.0002, 0.3592], ["Si", 0.2488, 0.5034, 0.3588], ["Si", 0.7472, 0.9992, 0.356], ["Si", 0.7432, 0.4959, 0.3621], ["Ge", 0.9993, 0.2543, 0.3589], ["Ge", 0.9952, 0.7472, 0.3574], ["Ge", 0.5024, 0.2507, 0.3622], ["Ge", 0.4998, 0.7512, 0.3609], ["Ge", 0.1264, 0.1236, 0.3128], ["Ge", 0.3736, 0.3764, 0.3128], ["Ge", 0.1264, 0.6236, 0.3128], ["Ge", 0.3736, 0.8764, 0.3128], ["Ge", 0.6264, 0.1236, 0.3128], ["Ge", 0.8736, 0.3764, 0.3128], ["Ge", 0.6264, 0.6236, 0.3128], ["Ge", 0.8736, 0.8764, 0.3128], ["Ge", 0.0014, 0.9986, 0.2671], ["Ge", 0.2486, 0.2514, 0.2671], ["Ge", 0.0014, 0.4986, 0.2671], ["Ge", 0.2486, 0.7514, 0.2671], ["Ge", 0.5014, 0.9986, 0.2671], ["Ge", 0.7486, 0.2514, 0.2671], ["Ge", 0.5014, 0.4986, 0.2671], ["Ge", 0.7486, 0.7514, 0.2671], ["Ge", 0.3736, 0.1236, 0.2224], ["Ge", 0.3736, 0.6236, 0.2224], ["Ge", 0.8736, 0.1236, 0.2224], ["Ge", 0.8736, 0.6236, 0.2224], ["Si", 0.1264, 0.3764, 0.2224], ["Si", 0.1264, 0.8764, 0.2224], ["Si", 0.6264, 0.3764, 0.2224], ["Si", 0.6264, 0.8764, 0.2224], ["Si", 0.2486, 0.9986, 0.1787], ["Si", 0.2486, 0.4986, 0.1787], ["Si", 0.7486, 0.9986, 0.1787], ["Si", 0.7486, 0.4986, 0.1787], ["Ge", 0.0014, 0.2514, 0.1787], ["Ge", 0.0014, 0.7514, 0.1787], ["Ge", 0.5014, 0.2514, 0.1787], ["Ge", 0.5014, 0.7514, 0.1787], ["Ge", 0.1264, 0.1236, 0.1341], ["Ge", 0.3736, 0.3764, 0.1341], ["Ge", 0.1264, 0.6236, 0.1341], ["Ge", 0.3736, 0.8764, 0.1341], ["Ge", 0.6264, 0.1236, 0.1341], ["Ge", 0.8736, 0.3764, 0.1341], ["Ge", 0.6264, 0.6236, 0.1341], ["Ge", 0.8736, 0.8764, 0.1341], ["Ge", 0.0114, 0.9971, 0.0874], ["Ge", 0.2495, 0.2486, 0.0877], ["Ge", 0.0051, 0.5016, 0.0862], ["Ge", 0.2524, 0.7493, 0.0862], ["Ge", 0.5126, 0.9949, 0.0887], ["Ge", 0.753, 0.2476, 0.0882], ["Ge", 0.5059, 0.5016, 0.089], ["Ge", 0.7543, 0.7472, 0.0864], ["Ge", 0.3881, 0.1238, 0.0468], ["Ge", 0.3885, 0.6275, 0.0423], ["Ge", 0.8868, 0.1263, 0.0445], ["Ge", 0.8827, 0.6281, 0.0381], ["Si", 0.1367, 0.3814, 0.0423], ["Si", 0.1461, 0.8864, 0.0402], ["Si", 0.6408, 0.3873, 0.0464], ["Si", 0.6476, 0.8851, 0.0421], ["Si", 0.2999, 0.9906, 0.9984], ["Si", 0.2894, 0.4774, 0.0018], ["Si", 0.7917, 0.9907, 0.9982], ["Si", 0.7719, 0.4819, 0.9972], ["Ge", 0.9856, 0.2771, 0.9996], ["Ge", 0.9984, 0.7837, 0.9962], ["Ge", 0.5009, 0.2737, 0.0059], ["Ge", 0.5059, 0.7776, 0.9986], ["O", 0.2373, 0.5507, 0.963], ["O", 0.2697, 0.296, 0.8944], ["Sc", 0.2796, 0.0433, 0.6911], ["O", 0.698, 0.0281, 0.6753], ["Sc", 0.5218, 0.7565, 0.7134], ["O", 0.2793, 0.7957, 0.5744], ["O", 0.9764, 0.5237, 0.8085], ["Sc", 0.1167, 0.9972, 0.604], ["O", 0.4916, 0.3496, 0.784], ["O", 0.2296, 0.9018, 0.6497], ["O", 0.0279, 0.2348, 0.9487], ["O", 0.2492, 0.4989, 0.7322], ["Sc", 0.1564, 0.7147, 0.5392], ["O", 0.2318, 0.1967, 0.7298], ["O", 0.2024, 0.9281, 0.7326], ["Sc", 0.8527, 0.2766, 0.733], ["Sc", 0.0496, 0.5281, 0.7509], ["O", 0.1143, 0.6475, 0.4717], ["Sc", 0.797, 0.5468, 0.7964], ["O", 0.2348, 0.4013, 0.6503], ["Sc", 0.2738, 0.4479, 0.8473], ["Sc", 0.321, 0.2024, 0.6034], ["Sc", 0.9562, 0.8984, 0.8987], ["O", 0.6675, 0.0181, 0.8111], ["O", 0.8138, 0.7718, 0.8911], ["Sc", 0.1624, 0.164, 0.9196], ["Sc", 0.2798, 0.6734, 0.7581], ["O", 0.4895, 0.517, 0.5099], ["Sc", 0.1295, 0.182, 0.7838], ["Sc", 0.9028, 0.5387, 0.6673], ["O", 0.4627, 0.0657, 0.7745], ["Sc", 0.354, 0.9277, 0.5414], ["Sc", 0.6599, 0.1483, 0.9129], ["O", 0.8718, 0.8773, 0.4698], ["O", 0.306, 0.7945, 0.9025], ["O", 0.2641, 0.0629, 0.5678], ["O", 0.4563, 0.3654, 0.7016], ["O", 0.3389, 0.5677, 0.8058], ["O", 0.163, 0.021, 0.8087], ["Sc", 0.5517, 0.983, 0.6446], ["Sc", 0.4894, 0.6487, 0.8189], ["Sc", 0.1007, 0.8174, 0.6876], ["O", 0.5522, 0.7893, 0.652], ["Sc", 0.6427, 0.6223, 0.6346], ["Sc", 0.8738, 0.0234, 0.6905], ["Sc", 0.9168, 0.9457, 0.5379], ["O", 0.1858, 0.1441, 0.6433], ["O", 0.8617, 0.3738, 0.9806], ["O", 0.7062, 0.3424, 0.6948], ["O", 0.167, 0.2402, 0.4889], ["Sc", 0.9182, 0.7604, 0.6117], ["O", 0.2601, 0.0809, 0.9619], ["Sc", 0.2114, 0.9044, 0.8613], ["Sc", 0.332, 0.3412, 0.7521], ["O", 0.2191, 0.3274, 0.8038], ["Sc", 0.6243, 0.0202, 0.7429], ["O", 0.9497, 0.8885, 0.7315], ["O", 0.6813, 0.739, 0.4955], ["O", 0.8097, 0.7118, 0.666], ["O", 0.4001, 0.8946, 0.9804], ["O", 0.6355, 0.1239, 0.473], ["O", 0.8676, 0.9864, 0.8517], ["O", 0.0417, 0.8532, 0.5647], ["O", 0.4491, 0.9676, 0.6975], ["Sc", 0.5656, 0.3121, 0.6549], ["Sc", 0.3428, 0.9324, 0.7799], ["O", 0.5523, 0.2443, 0.9533], ["O", 0.05, 0.7605, 0.9433], ["O", 0.5346, 0.4607, 0.6233], ["O", 0.8649, 0.5786, 0.7347], ["O", 0.7214, 0.5093, 0.8643], ["Sc", 0.8213, 0.1338, 0.8181], ["O", 0.7406, 0.3703, 0.7828], ["Sc", 0.2289, 0.3861, 0.5271], ["O", 0.5581, 0.6665, 0.5792], ["O", 0.8193, 0.7344, 0.8004], ["O", 0.8907, 0.8973, 0.9776], ["Sc", 0.6009, 0.3807, 0.8327], ["O", 0.0684, 0.351, 0.5538], ["Sc", 0.6881, 0.658, 0.9057], ["O", 0.6674, 0.8467, 0.7392], ["O", 0.4856, 0.9139, 0.5871], ["O", 0.774, 0.2457, 0.8737], ["Sc", 0.0771, 0.8653, 0.7826], ["Sc", 0.821, 0.7582, 0.7317], ["Sc", 0.4319, 0.3312, 0.9117], ["O", 0.0994, 0.704, 0.7463], ["O", 0.2405, 0.5524, 0.5508], ["O", 0.0042, 0.4273, 0.6293], ["O", 0.6117, 0.5614, 0.7886], ["O", 0.3385, 0.3799, 0.467], ["O", 0.9948, 0.3975, 0.7132], ["Sc", 0.3706, 0.5184, 0.6776], ["Sc", 0.4746, 0.8609, 0.9003], ["O", 0.9429, 0.5227, 0.904], ["Sc", 0.9963, 0.6265, 0.8588], ["O", 0.5663, 0.584, 0.6985], ["O", 0.0486, 0.8063, 0.8544], ["O", 0.347, 0.7035, 0.6975], ["O", 0.8047, 0.5477, 0.6104], ["Sc", 0.741, 0.8587, 0.837], ["O", 0.5605, 0.7458, 0.9466], ["O", 0.5023, 0.9348, 0.502], ["O", 0.9585, 0.2145, 0.7887], ["O", 0.7812, 0.1133, 0.7485], ["O", 0.5809, 0.0019, 0.893], ["O", 0.9846, 0.9112, 0.6474], ["O", 0.716, 0.5225, 0.9519], ["O", 0.333, 0.6052, 0.6232], ["O", 0.102, 0.0089, 0.898], ["O", 0.8469, 0.2437, 0.4966], ["O", 0.7428, 0.0691, 0.9602], ["Sc", 0.6011, 0.4334, 0.7389], ["O", 0.0518, 0.6574, 0.6578], ["O", 0.9508, 0.1777, 0.688], ["O", 0.3872, 0.379, 0.9829], ["O", 0.2327, 0.8028, 0.8051], ["O", 0.3534, 0.3424, 0.567], ["O", 0.5816, 0.7547, 0.8619], ["O", 0.9819, 0.0865, 0.5703], ["O", 0.5327, 0.2352, 0.8683], ["Sc", 0.5116, 0.0782, 0.8355], ["Sc", 0.6209, 0.8091, 0.5496], ["Sc", 0.1562, 0.5357, 0.616], ["O", 0.1651, 0.5729, 0.8714], ["O", 0.4418, 0.7726, 0.7738], ["Sc", 0.4348, 0.526, 0.5713], ["Sc", 0.8246, 0.4086, 0.9062], ["Sc", 0.9329, 0.4788, 0.566], ["O", 0.0245, 0.6256, 0.5756], ["Sc", 0.1954, 0.6707, 0.9217], ["O", 0.9347, 0.4997, 0.5011], ["O", 0.0174, 0.038, 0.4906], ["O", 0.7901, 0.8469, 0.5727], ["O", 0.2557, 0.8218, 0.4938], ["Sc", 0.3701, 0.7824, 0.6295], ["O", 0.4727, 0.1621, 0.6351], ["Sc", 0.0087, 0.2041, 0.5216], ["O", 0.3848, 0.9565, 0.8476], ["O", 0.4567, 0.4647, 0.8711], ["Sc", 0.0871, 0.2986, 0.6672]]}, "structure_after_r2scan": {"lattice_angstrom": [[11.229, 0.0, 0.0], [0.0, 11.229, 0.0], [0.0, 0.0, 31.411]], "sites_fractional": [["Ge", 0.9731, 0.9737, 0.44], ["Ge", 0.2431, 0.257, 0.4356], ["Ge", 0.002, 0.5275, 0.4509], ["Ge", 0.2204, 0.7419, 0.4457], ["Ge", 0.5279, 0.0079, 0.4512], ["Ge", 0.7454, 0.219, 0.4529], ["Ge", 0.4713, 0.4676, 0.4547], ["Ge", 0.7506, 0.7716, 0.4461], ["Ge", 0.375, 0.1105, 0.4048], ["Ge", 0.3716, 0.6198, 0.4077], ["Ge", 0.8654, 0.1207, 0.3989], ["Ge", 0.8629, 0.6254, 0.4035], ["Si", 0.1145, 0.3894, 0.4], ["Si", 0.1193, 0.8717, 0.3982], ["Si", 0.6269, 0.369, 0.4107], ["Si", 0.6263, 0.883, 0.3995], ["Si", 0.248, 0.9963, 0.3577], ["Si", 0.2491, 0.5028, 0.358], ["Si", 0.7467, 0.9982, 0.3548], ["Si", 0.7426, 0.4935, 0.3607], ["Ge", 0.9978, 0.252, 0.3577], ["Ge", 0.9937, 0.745, 0.3568], ["Ge", 0.502, 0.2484, 0.3612], ["Ge", 0.4976, 0.749, 0.36], ["Ge", 0.1264, 0.1236, 0.3128], ["Ge", 0.3736, 0.3764, 0.3128], ["Ge", 0.1264, 0.6236, 0.3128], ["Ge", 0.3736, 0.8764, 0.3128], ["Ge", 0.6264, 0.1236, 0.3128], ["Ge", 0.8736, 0.3764, 0.3128], ["Ge", 0.6264, 0.6236, 0.3128], ["Ge", 0.8736, 0.8764, 0.3128], ["Ge", 0.0014, 0.9986, 0.2671], ["Ge", 0.2486, 0.2514, 0.2671], ["Ge", 0.0014, 0.4986, 0.2671], ["Ge", 0.2486, 0.7514, 0.2671], ["Ge", 0.5014, 0.9986, 0.2671], ["Ge", 0.7486, 0.2514, 0.2671], ["Ge", 0.5014, 0.4986, 0.2671], ["Ge", 0.7486, 0.7514, 0.2671], ["Ge", 0.3736, 0.1236, 0.2224], ["Ge", 0.3736, 0.6236, 0.2224], ["Ge", 0.8736, 0.1236, 0.2224], ["Ge", 0.8736, 0.6236, 0.2224], ["Si", 0.1264, 0.3764, 0.2224], ["Si", 0.1264, 0.8764, 0.2224], ["Si", 0.6264, 0.3764, 0.2224], ["Si", 0.6264, 0.8764, 0.2224], ["Si", 0.2486, 0.9986, 0.1787], ["Si", 0.2486, 0.4986, 0.1787], ["Si", 0.7486, 0.9986, 0.1787], ["Si", 0.7486, 0.4986, 0.1787], ["Ge", 0.0014, 0.2514, 0.1787], ["Ge", 0.0014, 0.7514, 0.1787], ["Ge", 0.5014, 0.2514, 0.1787], ["Ge", 0.5014, 0.7514, 0.1787], ["Ge", 0.1264, 0.1236, 0.1341], ["Ge", 0.3736, 0.3764, 0.1341], ["Ge", 0.1264, 0.6236, 0.1341], ["Ge", 0.3736, 0.8764, 0.1341], ["Ge", 0.6264, 0.1236, 0.1341], ["Ge", 0.8736, 0.3764, 0.1341], ["Ge", 0.6264, 0.6236, 0.1341], ["Ge", 0.8736, 0.8764, 0.1341], ["Ge", 0.0071, 0.9987, 0.087], ["Ge", 0.2483, 0.2474, 0.0879], ["Ge", 0.0022, 0.5017, 0.0863], ["Ge", 0.249, 0.7495, 0.0863], ["Ge", 0.5086, 0.9963, 0.0883], ["Ge", 0.7504, 0.248, 0.0886], ["Ge", 0.5034, 0.5017, 0.089], ["Ge", 0.7509, 0.7473, 0.0864], ["Ge", 0.3798, 0.1192, 0.0446], ["Ge", 0.3784, 0.6211, 0.042], ["Ge", 0.8752, 0.1218, 0.0433], ["Ge", 0.8733, 0.6227, 0.0375], ["Si", 0.1287, 0.3755, 0.0427], ["Si", 0.1362, 0.8818, 0.0392], ["Si", 0.6329, 0.382, 0.0457], ["Si", 0.6367, 0.8798, 0.0413], ["Si", 0.2884, 0.9829, 0.9968], ["Si", 0.2787, 0.4699, 0.0016], ["Si", 0.777, 0.9852, 0.9968], ["Si", 0.7628, 0.4745, 0.9961], ["Ge", 0.9769, 0.2718, 0.9998], ["Ge", 0.9847, 0.7781, 0.9963], ["Ge", 0.4938, 0.2688, 0.0046], ["Ge", 0.4931, 0.7694, 0.9988], ["O", 0.2233, 0.5335, 0.9612], ["O", 0.2498, 0.2794, 0.8944], ["Sc", 0.2365, 0.0246, 0.6922], ["O", 0.6497, 0.0069, 0.6741], ["Sc", 0.4781, 0.7417, 0.7136], ["O", 0.2678, 0.7891, 0.5749], ["O", 0.9395, 0.5044, 0.8044], ["Sc", 0.0902, 0.9779, 0.6039], ["O", 0.4587, 0.3269, 0.7803], ["O", 0.1838, 0.8768, 0.6513], ["O", 0.0192, 0.2216, 0.95], ["O", 0.1849, 0.4737, 0.7313], ["Sc", 0.1489, 0.7029, 0.5389], ["O", 0.205, 0.1738, 0.7321], ["O", 0.1567, 0.9106, 0.7341], ["Sc", 0.8058, 0.2599, 0.7294], ["Sc", 0.0011, 0.5133, 0.745], ["O", 0.1049, 0.6446, 0.4692], ["Sc", 0.7598, 0.5328, 0.795], ["O", 0.189, 0.3585, 0.6455], ["Sc", 0.2433, 0.4227, 0.8472], ["Sc", 0.2759, 0.1985, 0.6073], ["Sc", 0.9194, 0.8819, 0.8972], ["O", 0.6302, 0.004, 0.8107], ["O", 0.7741, 0.7628, 0.8907], ["Sc", 0.1419, 0.1438, 0.9179], ["Sc", 0.2346, 0.6507, 0.7593], ["O", 0.487, 0.4902, 0.5086], ["Sc", 0.0964, 0.159, 0.7834], ["Sc", 0.8682, 0.5266, 0.6618], ["O", 0.4219, 0.0443, 0.7756], ["Sc", 0.3428, 0.9247, 0.5423], ["Sc", 0.6356, 0.1318, 0.9103], ["O", 0.8672, 0.8721, 0.467], ["O", 0.2743, 0.7746, 0.903], ["O", 0.2414, 0.051, 0.5708], ["O", 0.4108, 0.3765, 0.6991], ["O", 0.3044, 0.5322, 0.8005], ["O", 0.1277, 0.9989, 0.8097], ["Sc", 0.5037, 0.9731, 0.6423], ["Sc", 0.4464, 0.6262, 0.8197], ["Sc", 0.0462, 0.8043, 0.6891], ["O", 0.4868, 0.7739, 0.6499], ["Sc", 0.6078, 0.6296, 0.6342], ["Sc", 0.8256, 0.0027, 0.6881], ["Sc", 0.903, 0.9348, 0.5351], ["O", 0.1401, 0.1204, 0.6448], ["O", 0.8539, 0.3678, 0.9802], ["O", 0.6568, 0.3249, 0.6928], ["O", 0.1668, 0.2286, 0.4839], ["Sc", 0.8803, 0.7495, 0.6097], ["O", 0.2512, 0.0644, 0.9574], ["Sc", 0.1756, 0.8828, 0.8619], ["Sc", 0.2952, 0.3239, 0.7534], ["O", 0.188, 0.2998, 0.8052], ["Sc", 0.5786, 0.0061, 0.7414], ["O", 0.902, 0.8691, 0.7305], ["O", 0.6702, 0.735, 0.4907], ["O", 0.7582, 0.7131, 0.6624], ["O", 0.3867, 0.8841, 0.9796], ["O", 0.6319, 0.1168, 0.4708], ["O", 0.8375, 0.9653, 0.8469], ["O", 0.0195, 0.835, 0.564], ["O", 0.4034, 0.9519, 0.6979], ["Sc", 0.5208, 0.3104, 0.652], ["Sc", 0.3005, 0.9131, 0.7806], ["O", 0.5413, 0.2397, 0.9514], ["O", 0.0245, 0.7436, 0.9432], ["O", 0.5271, 0.4606, 0.6195], ["O", 0.8206, 0.5627, 0.7313], ["O", 0.6913, 0.4912, 0.8631], ["Sc", 0.7878, 0.1144, 0.8146], ["O", 0.705, 0.3569, 0.7794], ["Sc", 0.2441, 0.3691, 0.5197], ["O", 0.5374, 0.6669, 0.5749], ["O", 0.7743, 0.7169, 0.7984], ["O", 0.8765, 0.8903, 0.9778], ["Sc", 0.5672, 0.3658, 0.8286], ["O", 0.0856, 0.3406, 0.5521], ["Sc", 0.6555, 0.6423, 0.9043], ["O", 0.6195, 0.8339, 0.7391], ["O", 0.4883, 0.9243, 0.5801], ["O", 0.7496, 0.2267, 0.8715], ["Sc", 0.0334, 0.8463, 0.7836], ["Sc", 0.7686, 0.7387, 0.7284], ["Sc", 0.411, 0.3198, 0.911], ["O", 0.0556, 0.6881, 0.7474], ["O", 0.2422, 0.5392, 0.5394], ["O", 0.9575, 0.4047, 0.6197], ["O", 0.5704, 0.539, 0.791], ["O", 0.3453, 0.3628, 0.461], ["O", 0.9444, 0.383, 0.7045], ["Sc", 0.2869, 0.4912, 0.6772], ["Sc", 0.4418, 0.8445, 0.901], ["O", 0.9183, 0.5021, 0.8998], ["Sc", 0.9748, 0.6022, 0.8547], ["O", 0.5636, 0.5895, 0.701], ["O", 0.0106, 0.786, 0.8539], ["O", 0.3015, 0.6704, 0.6981], ["O", 0.7932, 0.5718, 0.6021], ["Sc", 0.7017, 0.8427, 0.8354], ["O", 0.5364, 0.7305, 0.9462], ["O", 0.4844, 0.9293, 0.4966], ["O", 0.9238, 0.1921, 0.7833], ["O", 0.7379, 0.0973, 0.7461], ["O", 0.5472, 0.9866, 0.8927], ["O", 0.9414, 0.9003, 0.6461], ["O", 0.7008, 0.511, 0.9512], ["O", 0.2876, 0.5728, 0.6197], ["O", 0.0688, 0.9905, 0.8984], ["O", 0.8462, 0.2349, 0.4954], ["O", 0.7278, 0.0552, 0.9567], ["Sc", 0.5636, 0.4288, 0.7358], ["O", 0.993, 0.6497, 0.6606], ["O", 0.896, 0.1609, 0.6825], ["O", 0.3773, 0.372, 0.9827], ["O", 0.1919, 0.78, 0.8058], ["O", 0.334, 0.3381, 0.5716], ["O", 0.5435, 0.7359, 0.8611], ["O", 0.9679, 0.0762, 0.5676], ["O", 0.5054, 0.2216, 0.8669], ["Sc", 0.4742, 0.0612, 0.8358], ["Sc", 0.6034, 0.8095, 0.5447], ["Sc", 0.1431, 0.4695, 0.5957], ["O", 0.1412, 0.5548, 0.8694], ["O", 0.3961, 0.7485, 0.7734], ["Sc", 0.4262, 0.5221, 0.5683], ["Sc", 0.7952, 0.3934, 0.9036], ["Sc", 0.9044, 0.481, 0.5615], ["O", 0.027, 0.5993, 0.5727], ["Sc", 0.1659, 0.6499, 0.9215], ["O", 0.9289, 0.4866, 0.497], ["O", 0.0153, 0.0283, 0.4897], ["O", 0.7707, 0.8441, 0.5677], ["O", 0.2472, 0.8129, 0.4945], ["Sc", 0.3105, 0.7487, 0.6349], ["O", 0.4266, 0.1549, 0.638], ["Sc", 0.0092, 0.1926, 0.5199], ["O", 0.3477, 0.9376, 0.8484], ["O", 0.4256, 0.4527, 0.8687], ["Sc", 0.0243, 0.275, 0.6596]]}, "definitions": "The barrier for holes is the channel's valence edge less the insulator's, and that for electrons is the insulator's conduction edge less the channel's. By our own rule, the glass's valence edge passes over one filled level for every 20 anions, which in oxides usually puts it 0.2 to 0.7 eV under the highest, and with nitrogen can put it further. Its conduction edge passes over up to as many empty levels that are spread over fewer than ten atoms.", "run_times": ["r²SCAN and HSE06 on the channel's crystal in our DFT code (8 atoms): 227 s on 16 vCPUs (AMD EPYC).", "melt, quench and vibrations of the glass with PET-MAD, 6 runs (105 atoms): 959 to 2,937 s each on 4 vCPUs (AMD EPYC, Intel Xeon).", "r²SCAN relaxation of the glass in our DFT code, 6 runs (105 atoms): 75 to 466 s each on 16 vCPUs (AMD EPYC, Intel Xeon).", "levels of the glass in our DFT code, once with HSE06 and twice with dielectric-dependent PBE0, 6 runs (105 atoms): 253 to 497 s each on 16 vCPUs (AMD EPYC).", "melt and quench of the insulator on the channel with PET-MAD, 10 runs (229 atoms): 1,100 to 5,242 s each on 16 vCPUs (AMD EPYC).", "r²SCAN relaxation of the stack in our DFT code, 10 runs (229 atoms): 213 to 710 s each on 16 vCPUs (AMD EPYC, Intel Xeon)."]}